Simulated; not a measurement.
{"formula": "Sr5As2OSe", "space_group": "Cmc2_1", "property": "band gap under pressure", "method": {"name": "r²SCAN+rVV10, from cells of slightly less and more volume with the shape and atoms relaxed, at 0 K", "program": "dft", "known_error": "In our tests of r²SCAN on nine mostly stiff crystals without moments, the gap's dE/d ln V was on average 1.0 eV from the measured one and its dE/dP 7 meV per GPa, though a soft crystal's error per GPa can be many times that."}, "notes": ["The remaining notes are on the crystal's structure and ground state.", "The gap in r²SCAN+rVV10 is typically 20 to 30% too narrow, by our tests."], "caution": "Some of these results are doubtful; see the notes after them.", "values": {"gap_slope_with_pressure_meV_per_GPa": null, "gap_slope_with_log_volume_eV": null, "least_direct_gap_slope_with_log_volume_eV": null, "hydrostatic_bulk_modulus_GPa": 38.7}, "structure": {"cell": {"a": 4.488, "b": 17.719, "c": 12.851}, "sites": [["Sr", "4a", 0, 0.0185, 0], ["Sr", "4a", 0, 0.1431, 0.2419], ["Sr", "4a", 0, 0.1611, 0.6039], ["Sr", "4a", 0, 0.2162, 0.9247], ["Sr", "4a", 0, 0.4839, 0.2305], ["As", "4a", 0, 0.3572, 0.568], ["As", "4a", 0, 0.3953, 0.9257], ["O", "4a", 0, 0.0269, 0.6698], ["Se", "4a", 0, 0.3125, 0.2622]], "relaxed_in": "r²SCAN+rVV10", "starting_structure": "a calculated one from the Alexandria database"}, "ground_state": {"method": "r²SCAN+rVV10", "program": "dft", "energy_above_hull_meV_per_atom": 86, "band_gap_eV": 1.32, "magnetic_order": "none"}, "notes_on_the_results": {"notes": ["With 2% less and more volume (steps of 0.02 in ln V), and the shape and atoms relaxed, the pressure changes by +0.81 and −0.74 GPa, which is a bulk modulus of 38.7 GPa. Each 1% of volume changes a by 0.08%, b by 0.43% and c by 0.49%.", "The r²SCAN+rVV10 gap changes by +58 meV when squeezed and by −98 meV when stretched. Those make no single slope. The squeezed side alone gives a dE/d ln V of −2.89 eV and the stretched side −4.90, and neither counts as a result.", "The least direct gap changes by −9 meV when squeezed and by −91 meV when stretched. Those make no single slope. The squeezed side alone gives a dE/d ln V of 0.43 eV and the stretched side −4.53, and neither counts as a result."]}, "run_times": {"this_property": ["r²SCAN+rVV10 relaxation in a fixed cell, 8 runs (18 atoms, 96 k-points): from 22 s (3 steps) to 89 s (6 steps) on 16 vCPUs, summing to 5.7 min.", "r²SCAN+rVV10 single point with band energies, 3 runs (18 atoms, bands at 21 k-points): from 11 s (24 k-points) to 14 s (20 k-points) on 16 vCPUs (AMD EPYC), summing to 38 s.", "Together these used 1.7 vCPU-hours."]}}